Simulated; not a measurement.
{"formula": "Sr7Pd4O15", "space_group": "Pc", "property": "refractive index and optical absorption", "method": {"name": "r²SCAN by independent particles, moved to HSE06's gap, without excitons, local fields, phonons or spin–orbit coupling", "program": "dft", "known_error": "In our tests on 54 crystals with direct gaps over 1.2 eV, it missed the refractive index measured below the gap by 3% on average, while Abbe numbers were about a quarter too high, and absorption near the edge was often only half the measured."}, "notes": ["If this gap lies between the filled and the empty d levels of Pd, excitations within that shell can absorb light far below it.", "The onsets share the error of HSE06's gap. We have no test on such crystals, and in our tests on nine compounds of Pd, Pt or Ir without moments, none an oxide, fluoride or chloride, HSE06 missed the measured gap by 0.3 eV on average, either way.", "The remaining notes are on the crystal's structure and ground state.", "In our tests on compounds of Rh, Ir, Pd, Pt or Au with oxygen or a halogen, the gap in r²SCAN was typically 30 to 50% narrower than HSE06's, which may itself be too wide."], "values": {"refractive_index_at_long_wavelengths": 2.32, "electronic_permittivity": 5.39, "refractive_index_at_589_nm": 2.5, "refractive_index_at_589_nm_by_polarisation": {"nearly perpendicular to the bc plane": 2.41, "along b": 2.47, "at 5° from c": 2.6}, "birefringence_at_long_wavelengths": 0.125, "birefringence_at_589_nm": 0.188, "abbe_number": null, "onset_of_direct_absorption_at_1_per_μm_eV": 2.72, "onset_above_band_gap_eV": 0.07, "onset_of_direct_absorption_at_10_per_μm_eV": 3.04, "direct_absorption_at_589_nm_per_μm": 0, "efficiency_of_an_ideal_solar_cell_0.5_μm_thick_by_direct_absorption_percent": 8.0}, "structure": {"cell": {"a": 6.88, "b": 9.805, "c": 10.871, "beta": 92.24}, "sites": [["Sr", "2a", 0, 0.0562, 0], ["Sr", "2a", 0.0111, 0.4415, 0.9428], ["Sr", "2a", 0.1653, 0.258, 0.2752], ["Sr", "2a", 0.3626, 0.3993, 0.6648], ["Sr", "2a", 0.5031, 0.2394, 0.9641], ["Sr", "2a", 0.6447, 0.1092, 0.2737], ["Sr", "2a", 0.8444, 0.2365, 0.671], ["Pd", "2a", 0.2261, 0.0738, 0.7496], ["Pd", "2a", 0.4204, 0.0945, 0.5415], ["Pd", "2a", 0.5859, 0.4198, 0.3974], ["Pd", "2a", 0.7801, 0.4259, 0.1881], ["O", "2a", 0.0522, 0.4898, 0.1812], ["O", "2a", 0.1435, 0.2269, 0.8523], ["O", "2a", 0.1581, 0.1696, 0.5935], ["O", "2a", 0.2956, 0.0545, 0.3817], ["O", "2a", 0.3294, 0.0798, 0.1281], ["O", "2a", 0.3583, 0.47, 0.9362], ["O", "2a", 0.4268, 0.2735, 0.4606], ["O", "2a", 0.4991, 0.3635, 0.2199], ["O", "2a", 0.5036, 0.1503, 0.7211], ["O", "2a", 0.6733, 0.0205, 0.4973], ["O", "2a", 0.7051, 0.4187, 0.8101], ["O", "2a", 0.716, 0.4375, 0.5596], ["O", "2a", 0.8376, 0.2679, 0.0805], ["O", "2a", 0.8377, 0.3219, 0.3456], ["O", "2a", 0.9617, 0.0038, 0.2546]], "relaxed_in": "r²SCAN", "starting_structure": "a guess, made by putting other elements into another crystal's structure, and relaxing or resizing it with learned potentials"}, "ground_state": {"method": "r²SCAN", "program": "dft", "energy_above_hull_meV_per_atom": 0, "magnetic_order": "none"}, "notes_on_the_results": {"notes": ["Every transition is moved up by 1.23 eV, which makes the least direct gap 2.70 eV, as in HSE06. The band gap in HSE06 is 2.65 eV, and without phonons nothing is absorbed between the two.", "The transition across r²SCAN's least direct gap, at Γ, is weak: its Kane energy 2|p|²/m is 0.03 eV, as a mean over polarisations. The first transition at that point whose mean Kane energy is 1 eV or more lies 2.06 eV higher.", "Some polarisation reaches 1 per μm at 2.70 eV, and at 2.92 eV all of them do, a spread of 0.22 eV. The first polarisation lies along b and the last at 35° from a, 90° apart.", "Up to 10 eV, the mean ε₂, smoothed by 0.1 eV, has a peak of 7.5 at 5.8 eV.", "The mean index rises by 0.1941 from 656 to 486 nm, for an Abbe number of 7.7, which doesn't count, since the crystal absorbs at or near those wavelengths.", "Sunlight (AM1.5G) offers 4.5 mA/cm² above the band gap of 2.65 eV, of which a film 500 nm thick on a mirror, with no reflection at its front, absorbs 3.7. With only the radiative loss of a perfect absorber with that gap, a film's efficiency would be 8.0%."]}, "run_times": {"this_property": ["HSE06 single point with band energies (52 atoms, 16 k-points, bands at 4 k-points): 2.3 min on 32 vCPUs (Intel Xeon).", "r²SCAN single point with independent-particle optics (52 atoms, 24 k-points, 12-point k-mesh for the optics, 498 bands, k·p interpolation between the k-points): 1.7 min on 16 vCPUs (Intel Xeon).", "r²SCAN single point with independent-particle optics (52 atoms, 24 k-points, 1 k-point for the optics, 176 empty bands): 69 s on 16 vCPUs (Intel Xeon).", "Together these used 2.0 vCPU-hours."]}}